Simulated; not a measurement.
{"formula": "YSF", "space_group": "P4/nmm", "property": "point defect", "of": {"defect": "interstitial S"}, "method": {"name": "r²SCAN supercell at one k-point, searched from several starting structures in PBEsol, relaxed in VASP, given its energies by single points in our DFT code, corrected for its size, and set against HSE06's band edges", "program": "VASP 6.6.1 for the supercells' structures, with our DFT code for their energies, our DFT code for the band edges and the permittivity, and pydefect 0.10.1 for the correction", "known_error": "This sort of defect wasn't checked systematically, but donors' levels deeper than 0.1 eV were 0.4 eV from measured ones on average, and anion vacancies' 0.6 eV; formation energies were 0.5 eV off for Schottky and Frenkel pairs, nearly all in halides, and a like calculation of neutral oxygen vacancies was 0.8 eV off. All those tests but the oxygen vacancies' had VASP's energies for the supercells, and not our DFT code's. The cells weren't relaxed again in our DFT code, which would usually change the energies only slightly. A capture's relaxation and emission peak are more sensitive to that."}, "notes": ["Charges from +4 to −2 were calculated, in a supercell of 48 atoms whose images lie 10.2 Å apart. There, at one mean-value k-point, away from Γ, VASP relaxed 32 defect structures with PBEsol, and then, with r²SCAN, the best at each charge that the defect held. A relaxation stops, often at its first step in the second functional, once it is predicted to gain under 4 meV more in the first or 8 meV in the second, and that gain is counted. One that runs out of steps may have up to 50 meV left. The size correction (after Kumagai and Oba) uses a static permittivity of 14.4 to 16.1 by axis.", "F₂ is taken as no richer than at 1000 K and 1 bar, and all else is at 0 K.", "The remaining notes are on the crystal's structure and ground state.", "The gap in r²SCAN is typically 20 to 30% too narrow, by our tests."], "caution": "Some of these results are doubtful; see the notes after them.", "values": {"host_band_gap_eV": 2.28, "stable_charges": [4, 3, 2, 1, 0], "further_charges_may_be_stable": true, "transition_levels": [{"charges": "+4/+3", "above_valence_band_eV": 0.05, "below_conduction_band_eV": 2.23}, {"charges": "+3/+2", "above_valence_band_eV": 0.26, "below_conduction_band_eV": 2.02}, {"charges": "+2/+1", "above_valence_band_eV": 0.58, "below_conduction_band_eV": 1.7}, {"charges": "+1/0", "above_valence_band_eV": 0.81, "below_conduction_band_eV": 1.47}], "formation_energy_with_fermi_level_at_valence_band_top_eV": {"+4": 2.07, "+3": 2.12, "+2": 2.38, "+1": 2.96, "0": 3.77}, "formation_energy_with_fermi_level_in_mid_gap_eV": 3.77, "growth_for_these_energies": {"favours_the_defect": "most", "chemical_potentials_from_elements_at_0_K_eV": {"S": 0.0}, "in_equilibrium_with": ["elemental S"]}, "opposite_growth": {"chemical_potentials_from_elements_at_0_K_eV": {"S": -2.96}, "in_equilibrium_with": ["solid YF₃ from the Materials Project", "solid Y₅S₆ from Alexandria"], "adds_to_formation_energy_eV": 2.96}, "unpaired_electrons": {"+4": 0, "+3": 1, "+2": 0, "+1": 1, "0": 0}, "capture_of_a_carrier": {"charge_before": 1, "captures": "electron", "zero_phonon_line_eV": 1.47, "relaxation_energy_eV": 0.51, "mean_phonon_energy_meV": 35, "huang_rhys_factor": null, "classical_barrier_to_nonradiative_capture_eV": null, "emission_peak_if_radiative_eV": 0.96, "emission_width_at_300_K_eV": 0.41}}, "structure": {"origin_choice": 2, "cell": {"a": 3.777, "c": 6.822}, "sites": [["Y", "2c", 0.25, 0.25, 0.227], ["S", "2c", 0.25, 0.25, 0.6457], ["F", "2a", 0.75, 0.25, 0]], "relaxed_in": "r²SCAN", "starting_structure": "a calculated one from the Materials Project"}, "ground_state": {"method": "r²SCAN", "program": "our DFT code", "energy_above_hull_meV_per_atom": 0, "magnetic_order": "none"}, "notes_on_the_results": {"notes": ["Aligned by the mean electrostatic potential, HSE06's valence-band top lies 0.38 eV below r²SCAN's, and its conduction-band bottom 0.12 eV above r²SCAN's, whose gap is 1.78 eV with the supercell's settings. Unless it is said below, a deep level stays put while those edges move, so its depth changes by that edge's shift.", "The formation energies and levels are from single points in our DFT code with r²SCAN, at the same k-point, on the structures that VASP relaxed: the perfect cell's and the defect's at charges of +4, +3, +2, +1, 0 and −2. The elements' energies are our DFT code's too, as the chemical potentials are. The structures, the spins, the orbitals that decide which states count and the relaxation that follows a capture are VASP's. So are r²SCAN's own gap and band edges above.", "At a charge of 0, it has 2 S at 2.01 to 2.39 Å, and one S atom has moved 0.8 Å away from it. At a charge of +1, with one unpaired electron and 48% of the atoms' spin on one S, it has 2 S at 2.01 to 2.32 Å. At a charge of +2, it has 2 S at 2.01 to 2.06 Å, and one Y atom has moved 0.8 Å away from it. At a charge of +3, with one unpaired electron and 72% of the atoms' spin on three S, it has 3 S at 2.01 to 2.39 Å, and one Y atom has moved 0.9 Å away from it. At a charge of +4, it has 2 S at 2.02 to 2.05 Å, and one S atom has moved 0.9 Å off its site.", "At a charge of +1 the defect can capture an electron from the conduction-band bottom, which frees 1.47 eV. The atoms then move, by 2.5 amu^½ Å in mass-weighted distance, and give 0.51 eV to phonons, so the emission peaks at 0.96 eV. Of that relaxation, 0.25 eV is the correction for the cell's size, mostly for the ions' polarisation beyond it. The motion and its forces are only those within the cell. By the forces that set off that motion, the phonons' mean energy is 35 meV. That makes the band 0.32 eV wide at half its height in the cold, and 0.41 eV at 300 K. The classical barrier to capture and the Huang–Rhys factor are too sensitive to the small forces that were left on the initial structure to be given. Any error in HSE06's gap passes into these energies. Stiff modes rule the phonons' mean energy, so a Huang–Rhys factor made from it would be a lower bound. In our tests in GaN, this method's emission peaks were 0.15 to 0.9 eV too low.", "That near the valence-band top, and at so high a charge, (+4/+3) and (+3/+2) may not lie in the gap at all, given the error of the correction for the cell's size. The search stops at a charge of +4, though the defect has more electrons to lose. So a level may be missing, and the formation energy too high where the Fermi level is low.", "With the Fermi level at the valence-band top, the formation energy is 10.65 eV at a charge of −2. By these runs that charge is never stable, and in a larger cell the defect may not keep it.", "The size correction reaches 3.1 eV, so the energy at a charge of +4 and +3 is less sure. The level (+4/+3) lies inside r²SCAN's own valence band, and would leave the gap if it moved with that edge to HSE06's. The level (+3/+2) lies inside r²SCAN's own valence band, and would leave the gap if it moved with that edge to HSE06's. The charges +3 and +1 are stable by 0.11 eV at most, which is within this method's error, so they may not all be stable. Each charge's spin was chosen at a k-point that splits degenerate levels, and in PBEsol unless another came close there, so a higher one may be the true one. Only its likeliest places were calculated, so a lower one may have been missed. Only the nearest neighbours are listed, so longer bonds may be left out.", "The remaining notes are on the crystal's structure and ground state.", "Only estimates put some other structures of this formula higher, so one may still be lower. They rest partly on a stored DFT result in our DFT code's r²SCAN, and partly on a structure that a learned potential relaxed, and DFT didn't."]}, "run_times": {"this_property": ["Our DFT code, r²SCAN single point, 8 runs: from 4 s (6 atoms, 100 k-points) to 72 s (49 atoms, 1 k-point, spin-polarised, charged cell) on 4 vCPUs, summing to 5.6 min.", "Our DFT code, HSE06 single point (6 atoms, 108 k-points): 10 s on 16 vCPUs (AMD EPYC).", "Our DFT code, r²SCAN single point with band energies (6 atoms, 216 k-points, bands at 4 k-points): 6 s on 4 vCPUs (AMD EPYC).", "Our DFT code, r²SCAN DFPT Γ-point phonons, permittivity and Born charges with their ground state (6 atoms, 150 k-points, further k-points of its own for the field's response): 30 s on 4 vCPUs (AMD EPYC).", "pydefect, finite-size charge corrections, 30 runs: 2 to 3 s each on 4 vCPUs, summing to 70 s.", "Its runs, timed or not, include those on the perfect crystal, and any on an element, but not those behind its hull of competing phases."]}}